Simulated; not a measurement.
{"formula": "Ag3AuSeS", "space_group": "I2_13", "property": "point defect", "of": {"defect": "S vacancy"}, "method": {"name": "HSE06 supercell at one k-point, with the atoms held where r²SCAN left them after a search in PBEsol, and corrected for its size", "program": "VASP 6.6.1, with our DFT code for the band gap and the permittivities, and pydefect 0.10.1 for the correction", "known_error": "Seven anion vacancies' levels were 0.5 eV from measured ones on average."}, "notes": ["Only the nearest neighbours are listed, so longer bonds may be left out.", "The remaining notes are on the crystal's structure and ground state.", "r²SCAN puts Cu's and Ag's filled d levels too high, so such a compound's gap is typically 0.6 to 1.1 eV too narrow, and can close."], "caution": "Some of these results are doubtful; see the notes after them.", "values": {"host_band_gap_eV": 1.0, "stable_charges": [0], "further_charges_may_be_stable": true, "transition_levels": []}, "structure": {"cell": {"a": 9.905}, "sites": [["Ag", "12b", 0.3694, 0, 0.25], ["Ag", "12b", 0.8633, 0, 0.25], ["Au", "8a", 0.1245, 0.1245, 0.1245], ["Se", "8a", 0.4808, 0.4808, 0.4808], ["S", "8a", 0.2622, 0.2622, 0.2622]], "relaxed_in": "r²SCAN", "starting_structure": "a calculated one from the Materials Project"}, "ground_state": {"method": "r²SCAN", "program": "our DFT code", "energy_above_hull_meV_per_atom": 5, "magnetic_order": "none"}, "notes_on_the_results": {"notes": ["Charges from +2 to 0 were calculated, in a supercell of 48 atoms whose images lie 9.9 Å apart. There, at one mean-value k-point, away from Γ, VASP relaxed six defect structures with PBEsol, and then, with r²SCAN, the best at each charge that the defect held. A relaxation stops, often at its first step in the second functional, once it is predicted to gain under 4 meV more in the first or 8 meV in the second, and that gain is counted. One that runs out of steps may have up to 50 meV left. The size correction (after Kumagai and Oba) uses a static permittivity of 21, from our DFT code's perturbation theory with r²SCAN. That functional gives this crystal a direct gap of only 0.49 eV, so the permittivity is a rough one, from a coarse k-mesh that avoids the points of high symmetry.", "VASP then ran HSE06 on one of the defect's structures and on the perfect cell, with the atoms held. Those are the states that were stable in r²SCAN or might become so, and the hybrid hasn't tested any other charge. The valence-band top is the perfect cell's highest level, moved by r²SCAN's step from its k-point to the true top, and the gap of 1.0 eV is HSE06's by our DFT code. These values leave out spin–orbit coupling, which widens the ground state's gap by 0.02 eV.", "The defect is neutral at every Fermi level, with no level found in the gap. No positive state was found to be stable in the gap. No negative state was found to be stable in the gap.", "Counting from the valence-band top, the study from r²SCAN's energies, in the same gap, has no level in the gap.", "At a charge of 0, one Ag atom nearby moves 1.0 Å towards the site, and then has 2 Au at 2.75 to 2.99 Å, 2 Se at 2.75 to 3.27 Å and 4 Ag at 2.83 to 2.94 Å, while 2 other Ag atoms move 1.0 Å towards the site.", "No run was made at a negative charge, since the search stops where PBEsol shows no level of the defect's own for more electrons, so such a state isn't ruled out."]}, "run_times": {"this_property": ["Our DFT code, HSE06 single point with band energies (24 atoms, 32 k-points, bands at 1 k-point): 2.5 min on 32 vCPUs (Intel Xeon).", "Our DFT code, r²SCAN single point with band energies (24 atoms, 32 k-points, bands at 4 k-points): 40 s on 4 vCPUs (Intel Xeon).", "Our DFT code, r²SCAN DFPT permittivity and Born charges with their ground state (24 atoms, 3×3×3 k-mesh): 20 min on 16 vCPUs (Intel Xeon).", "Our DFT code, r²SCAN DFPT Γ-point phonons with their ground state (24 atoms, 3×3×3 k-mesh): 68 min on 16 vCPUs (AMD EPYC).", "pydefect, finite-size charge corrections, 4 runs: 2 s each on 4 vCPUs, summing to 8 s.", "Its runs, timed or not, include those on the perfect crystal, and the semilocal search for the defect's structures."]}}